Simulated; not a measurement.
{"formula": "YNi5Ge2", "space_group": "Immm", "property": "relaxed structure and formation energy", "method": {"name": "r²SCAN", "program": "dft", "known_error": "On alloys and other crystals with few anions or none in our tests, it missed measured formation enthalpies by 0.05 eV per atom and volumes by 1.5% on average. Its competing phases and elements may have used any of our builds. Put on one zero, their energies agreed within 0.13 meV per atom in nine of ten, but about one magnetic run in fifty ended in another state."}, "notes": ["A learned potential took the relaxation's first steps, and DFT finished it. No distortion of lower symmetry was looked for, except any that an order of spins or orbitals brings, so the crystal may be unstable against one.", "The hull is built from a list of measured and predicted phases of these elements, in the same method. Most of those were relaxed by a learned potential and then loosely by DFT, which in a few left the potential's cell as it was.", "In our tests the cohesive energies of 22 transition metals missed by 0.4 eV per atom on average, and a compound carries its elements' errors in proportion.", "The states at the Fermi level are averaged over about 0.1 eV.", "A label such as Ni1 counts that element's sites, in the structure's order.", "The formation energy is relative to hcp Y (ferromagnetic in r²SCAN, unlike the real metal; the moments lower that metal by about 40 meV per Y atom), ferromagnetic fcc Ni and diamond Ge.", "Our list of phases has no other structure of this formula, so none was compared."], "structure": {"cell": {"a": 3.634, "b": 6.614, "c": 9.175}, "sites": [["Y", "2a", 0, 0, 0], ["Ni", "2d", 0.5, 0, 0.5], ["Ni", "8l", 0, 0.1861, 0.3592], ["Ge", "4j", 0.5, 0, 0.2509]], "relaxed_in": "r²SCAN", "before_relaxation": {"source": "a calculated one from the Alexandria database", "space_group": "Immm", "cell": {"a": 3.651, "b": 6.7, "c": 9.28}, "sites": [["Y", "2a", 0, 0, 0], ["Ni", "2d", 0.5, 0, 0.5], ["Ni", "8l", 0, 0.1869, 0.3597], ["Ge", "4j", 0.5, 0, 0.2503]]}}, "values": {"formation_energy_eV_per_atom": -0.422, "energy_above_hull_meV_per_atom": 54, "cohesive_energy_eV_per_atom": 4.81, "band_gap_eV": 0.0, "states_at_fermi_level_per_eV_per_atom": 0.59, "unenhanced_sommerfeld_coefficient_mJ_per_K2_per_mol_of_atoms": 1.4, "density_g_per_cm3": 7.95, "volume_Å3_per_atom": 13.78, "magnetic_order": "none", "dimensions_of_bonding": 3, "is_polar": false, "nearest_neighbours_Å": {"Ni–Ge": 2.29, "Y–Ge": 2.93}, "neighbours": {"Y": "4 Ge at 2.93 Å, 14 Ni (8 at 3.05, 2 at 3.31 and 4 at 3.52 Å) and 2 Y at 3.63 Å", "Ni1": "2 Ge at 2.29 Å (180° apart), 8 Ni at 2.55 Å and 2 Y at 3.31 Å", "Ni2": "3 Ge (1 at 2.31 and 2 at 2.41 Å), 6 Ni at 2.46 to 2.83 Å and 2 Y at 3.05 Å", "Ge": "7 Ni (1 at 2.29, 2 at 2.31 and 4 at 2.41 Å) and 2 Y at 2.93 Å"}, "shortest_distances_of_other_pairs_Å": {"Ge–Ge": 3.63}, "lowest_mixture_of_other_formulas": [{"formula": "YNi4Ge", "space_group": "Cmmm", "share_of_atoms": 0.45, "formation_energy_eV_per_atom": -0.48, "structure_is_by_analogy": true}, {"formula": "YNi5Ge3", "space_group": "Pnma", "share_of_atoms": 0.45, "formation_energy_eV_per_atom": -0.523, "structure_is_from": "the Materials Project"}, {"formula": "Ni3Ge", "space_group": "Pm-3m", "share_of_atoms": 0.1, "formation_energy_eV_per_atom": -0.244, "structure_is_from": "the Materials Project"}], "energy_above_that_mixture_meV_per_atom": 54}, "notes_on_the_results": {"notes": ["No lower state came from starting with parallel or opposed spins."]}, "run_times": {"relaxation_and_ground_state": ["The learned potential PET-OMat, first guess at the structure, which DFT may not use (8 atoms): 9 s on 4 vCPUs (AMD EPYC).", "r²SCAN single point, 8 runs (8 atoms): from 14 s (288 k-points, light settings) to 29 s (864 k-points) on 4 vCPUs (Intel Xeon), summing to 2.7 min.", "r²SCAN single point, 4 runs (16 atoms, spin-polarised, light settings): from 9 s to 24 s (both of those: 144 k-points) on 16 vCPUs, summing to 59 s.", "r²SCAN relaxation (8 atoms, 320 k-points, 5 steps): 10 s on 16 vCPUs (Intel Xeon).", "r²SCAN single point with band energies (8 atoms, 432 k-points, bands at 323 k-points): 12 s on 16 vCPUs (Intel Xeon).", "Together these used 33 vCPU-minutes."]}}